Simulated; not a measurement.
{"series": "CHNH2* → NH2* + CH* on Ir(111)", "what_changes": "the layer that covers the face", "about": "These values are gathered from the members' own records, and the series may have further members that aren't given here. A pair of members is compared in the methods that have both. The methods disagree on it if two put it in opposite orders, each by more than any stated margin, and it's otherwise too close to tell if one is within that margin. Signs are counted likewise. A percentage is null where the mean size is within the margin. Agreement between methods doesn't show that they're right.", "quantities": [{"quantity": "the top above the reactants, in eV", "methods_and_checks": ["Plane-wave PAW DFT. rev-vdW-DF2 made the structures and vibrations, from starts that learned potentials proposed, and r²SCAN+rVV10, optB88-vdW and RPBE are single points on those structures. optB88-vdW is close kin to rev-vdW-DF2, so their agreement shows little. RPBE has no dispersion, so it binds large fragments too weakly, to the slab and to each other. A star marks what is adsorbed. Energies are electronic, with no zero-point energy unless they say so. PET-MAD ran with D3 dispersion. A covered cell keeps its whole layer, and no barrier to getting through that is counted. Against 15 barriers of small molecules on Ru, Rh, Ir and NiAl, derived from measurements (three are those of functionals that match molecular beams, one of them RPBE), the mean absolute error was 0.41 eV (46% of the mean size) in rev-vdW-DF2, 0.50 (55%) in r²SCAN+rVV10, 0.35 (39%) in optB88-vdW and 0.16 (18%) in RPBE. On average rev-vdW-DF2 put the 7 from the gas 0.56 eV (77%) too low, the 5 splittings on the surface 0.29 eV (31%) too low and the 3 recombinations 0.28 eV (22%) too high. In rev-vdW-DF2, 29 differences between them of over 0.2 eV (0.87 on average) were 58% off, and 86% had the right sign. So rev-vdW-DF2 missed our pass mark (0.2 eV and 25%, with differences under 50% off and 85% right in sign). RPBE met it. Trends between faces are barely tested. No measured case had a halogen, a precursor or a large ligand, or was on Mo or a silicide. That check is of clean faces. Among spectators only two values were checked, water's binding among O on Ru and CO's barrier to burning among O on Rh (with 0.44 of a layer, against the measured 0.5), and the mean absolute error was 0.18 eV (20% of the mean size) in rev-vdW-DF2, 0.33 (37%) in r²SCAN+rVV10, 0.18 (21%) in optB88-vdW and 0.27 (30%) in RPBE. These are too few for a pass."], "members": [{"member": "none", "rev-vdW-DF2": 1.09, "r²SCAN+rVV10": 1.14, "optB88-vdW": 1.05, "RPBE": 1.06}, {"member": "F*, 10 in the cell, or 9.7 a nm²", "rev-vdW-DF2": 1.43, "r²SCAN+rVV10": 1.5, "optB88-vdW": 1.4, "RPBE": 1.45}], "agreement": {"margin": 0.05, "all methods but RPBE": {"on_each_member's_sign": {"agree": 2, "disagree": 0}, "on_each_pair's_order": {"agree": 1, "disagree": 0}}, "all methods": {"on_each_member's_sign": {"agree": 2, "disagree": 0}, "on_each_pair's_order": {"agree": 1, "disagree": 0}}, "r²SCAN+rVV10 against rev-vdW-DF2": {"on_each_member's_sign": {"agree": 2, "disagree": 0}, "on_each_pair's_order": {"agree": 1, "disagree": 0}, "mean_difference": 0.06, "mean_absolute_difference_as_percent_of_the_mean_size": 4.8, "mean_absolute_difference_in_changes_between_members_as_percent_of_their_mean_size": 5.9}, "optB88-vdW against rev-vdW-DF2": {"on_each_member's_sign": {"agree": 2, "disagree": 0}, "on_each_pair's_order": {"agree": 1, "disagree": 0}, "mean_difference": -0.035, "mean_absolute_difference_as_percent_of_the_mean_size": 2.8, "mean_absolute_difference_in_changes_between_members_as_percent_of_their_mean_size": 2.9}, "RPBE against rev-vdW-DF2": {"on_each_member's_sign": {"agree": 2, "disagree": 0}, "on_each_pair's_order": {"agree": 1, "disagree": 0}, "mean_difference": -0.005, "mean_absolute_difference_as_percent_of_the_mean_size": 2.0, "mean_absolute_difference_in_changes_between_members_as_percent_of_their_mean_size": 14.7}}}]}